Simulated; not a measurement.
{"formula": "Sc2TaC3", "space_group": "C2/m", "property": "plasma frequency and Fermi velocity", "method": {"name": "r²SCAN", "program": "The DFT code and BoltzTraP2 26.3.1", "known_error": "In our tests on 28 metals, its plasma frequencies missed the measured ones by 13% in the median and were mostly too high, most of all in the magnets Fe and FeSn, at 1.7 and 2.6 times the measured."}, "notes": ["BoltzTraP2 interpolated the bands from 1106 irreducible k-points. The sums over the Fermi surface are at 300 K, without spin–orbit coupling. The plasma frequency is Drude's, unscreened. All electrons are taken to have one mean free path λ, which isn't calculated. Correlations that make electrons heavier are left out."], "values": {"plasma_frequency_eV": 4.75, "rms_fermi_velocity_1e5_m_per_s": 5.1, "resistivity_times_mean_free_path_1e-16_ohm_m2": 11.8, "lowest_plasma_frequency_eV": 4.45, "highest_plasma_frequency_eV": 4.97, "resistivity_times_mean_free_path_along_best_axis_1e-16_ohm_m2": 10.6, "resistivity_times_mean_free_path_along_worst_axis_1e-16_ohm_m2": 13.3}, "structure": {"cell": {"a": 5.599, "b": 9.697, "c": 5.627, "beta": 109.47}, "sites": [["Sc", "2a", 0, 0, 0], ["Sc", "2d", 0, 0.5, 0.5], ["Sc", "4g", 0, 0.3344, 0], ["Ta", "4h", 0, 0.1675, 0.5], ["C", "4i", 0.2341, 0, 0.7382], ["C", "8j", 0.2485, 0.1727, 0.2642]], "relaxed_in": "r²SCAN", "starting_structure": "a calculated one from the Alexandria database"}, "ground_state": {"method": "r²SCAN", "program": "dft", "energy_above_hull_meV_per_atom": 69, "magnetic_order": "none"}, "notes_on_the_results": {"notes": ["The plasma frequency is 4.97 eV at 17° from c, 4.81 at 17° from the normal to the bc plane and 4.45 along b, with a root mean square of 4.75. On their own k-mesh, these sums have 0.40 states per eV and atom at the Fermi level.", "The resistivity times λ is 10.6 × 10⁻¹⁶ Ω m² at 10° from c, 11.7 at 10° from the normal to the bc plane and 13.3 along b, with a harmonic mean of 11.8."]}, "run_times": {"this_property": ["r²SCAN single point with band energies, 5 runs (12 atoms, 288 k-points): from 10 s (bands at 424 k-points) to 20 s (bands at 1,106 k-points) on 16 vCPUs, summing to 73 s.", "BoltzTraP2, band interpolation and Boltzmann transport, 3 runs (12 atoms, 6 bands): from 6 s (159 irreducible k-points) to 10 s (1,106 irreducible k-points) on 4 vCPUs (Intel Xeon), summing to 22 s.", "Together these used 21 vCPU-minutes."]}}